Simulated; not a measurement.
{"material": "amorphous SiO₂/largely crystalline HfO₂ with an oxide layer of 75% Ac and 25% Pb", "family": "dipole layers between amorphous silica and largely crystalline hafnia", "design": {"dopant": "Pb", "codopant": "Ac", "share": 75}, "added_cations_1e14_per_cm2": {"Ac": 5.44, "Pb": 1.81}, "method": "Learned potentials made this structure. NEP89 quenched the two films, and PET-MAD relaxed them, and then, with every mass set to 25 u, melted the middle of the stack at 5000 K, held it at 3200 K for 4.5 ps, cooled it to 1400 K in 9 ps and then to 100 K, and relaxed it. r²SCAN at 500 eV (PAW, Γ point, dipole correction) then relaxed it for up to 12 steps, towards 0.12 eV/Å. Atoms tagged 0 stayed where the potentials put them, and those tagged 2 moved as one body. The undoped stacks' and crystalline oxides' values were calculated beforehand in the DFT code, with the same PAW files. A threshold shift is the vacuum step of a blank, which is the same stack with a layer of HfO₂, less this stack's.", "check_against_measurements": "This method missed its check: for six elements, differences between mean shifts were 0.32 V off, where 0.25 was allowed and predicting no change gives 0.44. That supports a large change's direction, and not its size. The other quantities are unchecked. No measured shift was compared for Ac. No measured shift was compared for Pb.", "limits": "There is no silicon channel, gate metal or fixed charge, and the layer was put at the interface by hand. The potentials have no explicit long-range electrostatics. PET-MAD's energies favour large dipoles more than r²SCAN's do, so it probably exaggerates differences between layers. The slab's free faces can set its gap. The melt's height is fixed by an assumed volume for each oxide, which the added thickness mostly repeats.", "note": "This is one small glass. Its step scatters from glass to glass by 0.6 to 1.2 V, depending on the layer, so only the mean of many is a prediction. A state's shares are as the DFT code divides it among the atoms, and another division would give other shares.", "zero_of_the_shifts": "The blank only adds HfO₂ to HfO₂, which should shift nothing, yet its vacuum step lies 0.26 ± 0.05 V from that of the stack with no layer, for an unknown cause. So the zero of these shifts is unsure by about that much, and those from the blank were mostly more negative than the measured ones.", "threshold_shift_of_all_cells_V": {"mean": -0.815, "standard_error": 0.072, "cells": 127, "mean_from_the_stack_with_no_layer": -0.549}, "r2SCAN": {"vacuum_step_hafnia_less_silica_eV": -0.529, "slab_gap_eV": 3.49, "highest_filled_state_shares": {"O": 0.96, "Si": 0.0, "Hf": 0.04, "Ac": 0.0, "Pb": 0.0}, "lowest_empty_state_shares": {"O": 0.38, "Si": 0.03, "Hf": 0.0, "Ac": 0.02, "Pb": 0.57}, "threshold_shift_V": -0.701, "largest_force_left_eV_per_angstrom": 0.454, "dopants": {"Ac": {"effective_coordination_number": 5.66, "oxygen_bond_angstrom": 2.533, "share_of_its_oxygens_on_Si": 0.48, "share_of_its_oxygens_on_Hf": 0.68}, "Pb": {"effective_coordination_number": 3.02, "oxygen_bond_angstrom": 2.369, "share_of_its_oxygens_on_Si": 0.86, "share_of_its_oxygens_on_Hf": 0.29}}, "Si_O_Si_bridges": 41, "oxygens_on_one_Si": 14, "O_O_bonds": 0}, "structure_from_the_learned_potentials": {"cell_angstrom": [10.5, 10.5, 30.0], "elements": "O Si O O Si Si O O O O O Si O Si O Si O O Si O O O O Si Si O Si O Si O Si O O O Si Si O O Si O O O Si O Si O Si Si Si O O O Si Si O O O Si O O O O O O O Si O O O O O O O O O Hf Hf O O O O O O O O Hf O O O O O O O Hf O O O O O O Hf Hf O O O O Hf O Hf Hf O O O Hf Hf O O O O Hf O O O Hf O Hf O O O Hf Hf Hf O Hf O Hf O Hf Hf Hf Hf O O Hf O O O Ac O Pb O O Pb O Ac Ac O Ac Ac O O O Ac", "tags": "1000001100100110001011011011110010101011100100010011000011100010000010102122111222221221122212122111122111111221111212211121222222222211112211111111111111111111111", "positions_angstrom": [[8.604, 9.428, 9.81], [5.124, 1.172, 6.377], [5.323, 3.706, 8.715], [8.865, 1.651, 6.08], [7.66, 2.62, 6.599], [10.136, 1.412, 7.05], [9.207, 2.66, 10.777], [2.929, 7.553, 11.571], [8.237, 4.099, 6.347], [4.528, 6.225, 8.721], [10.028, 9.206, 12.1], [8.641, 9.618, 8.207], [7.549, 8.554, 5.356], [3.403, 6.948, 17.52], [3.092, 2.039, 10.26], [0.167, 6.698, 8.741], [8.772, 8.165, 7.505], [3.753, 8.69, 9.182], [2.242, 0.724, 9.783], [9.89, 0.076, 7.929], [0.305, 6.174, 14.502], [2.11, 6.377, 18.304], [0.75, 8.021, 7.945], [9.178, 8.435, 10.945], [9.517, 10.227, 13.314], [2.434, 0.303, 8.241], [6.235, 7.808, 11.503], [7.846, 7.929, 11.742], [2.531, 3.424, 10.894], [3.304, 4.608, 10.118], [5.025, 7.752, 8.766], [9.002, 6.321, 5.537], [6.104, 1.837, 10.447], [10.246, 2.674, 8.079], [9.27, 2.685, 12.427], [6.013, 2.256, 8.912], [9.943, 1.282, 12.958], [3.163, 4.462, 7.318], [10.454, 2.524, 9.735], [2.874, 3.798, 12.412], [2.704, 10.165, 10.925], [3.552, 1.296, 5.997], [1.809, 5.321, 7.016], [10.086, 9.806, 14.78], [9.44, 5.14, 6.565], [1.423, 5.681, 8.569], [2.34, 0.419, 6.631], [10.05, 4.707, 14.577], [8.935, 7.883, 5.897], [7.305, 10.165, 7.483], [4.718, 7.105, 18.481], [10.07, 3.984, 13.032], [4.047, 4.688, 8.71], [1.264, 8.144, 6.396], [5.156, 1.198, 8.015], [0.493, 4.634, 6.295], [6.188, 7.613, 9.891], [3.555, 8.797, 10.84], [0.682, 1.094, 10.017], [9.471, 5.82, 8.043], [0.996, 1.225, 6.225], [10.416, 8.448, 5.492], [0.299, 3.694, 15.574], [2.024, 6.709, 6.149], [6.22, 2.295, 5.887], [6.49, 9.203, 6.434], [7.465, 2.416, 8.203], [5.609, 8.139, 7.29], [10.13, 7.247, 10.23], [2.268, 9.375, 6.109], [0.987, 3.616, 10.388], [5.518, 10.246, 5.7], [4.369, 4.962, 24.594], [5.247, 3.07, 18.494], [6.853, 10.211, 22.827], [8.328, 3.211, 24.214], [9.948, 10.056, 19.978], [8.289, 0.82, 20.303], [8.303, 7.869, 16.6], [1.603, 3.208, 22.828], [4.371, 8.46, 24.591], [6.85, 3.212, 22.831], [9.576, 3.22, 22.626], [4.371, 1.461, 24.592], [7.5, 5.643, 18.539], [5.738, 4.962, 23.121], [4.329, 10.213, 22.634], [8.458, 4.897, 14.909], [6.094, 1.551, 14.832], [1.604, 6.708, 22.83], [1.929, 1.456, 24.642], [9.623, 1.463, 24.58], [6.375, 10.387, 18.1], [0.49, 4.958, 23.113], [8.119, 8.859, 19.832], [7.183, 8.462, 24.642], [1.928, 4.956, 24.643], [0.263, 1.694, 20.89], [10.234, 7.17, 18.621], [5.715, 1.332, 21.032], [1.772, 3.265, 20.217], [0.493, 8.457, 23.111], [4.325, 6.713, 22.636], [5.597, 5.112, 21.042], [2.85, 7.853, 20.59], [3.309, 4.533, 20.206], [7.279, 3.715, 18.161], [3.587, 1.002, 16.659], [8.313, 7.386, 18.517], [0.494, 1.457, 23.11], [7.184, 1.46, 24.641], [5.712, 8.393, 20.965], [5.581, 8.996, 15.884], [6.456, 10.172, 20.084], [4.958, 3.215, 20.485], [1.929, 8.459, 24.642], [9.334, 3.234, 18.876], [6.852, 6.711, 22.832], [1.606, 10.208, 22.825], [1.159, 6.806, 20.117], [7.093, 3.347, 20.144], [3.129, 1.815, 20.633], [9.622, 4.963, 24.587], [8.852, 2.658, 20.702], [9.624, 8.459, 24.582], [8.329, 6.709, 24.215], [4.324, 3.216, 22.636], [9.576, 6.712, 22.626], [7.182, 4.961, 24.644], [3.074, 3.207, 24.22], [8.33, 10.209, 24.212], [5.741, 1.46, 23.12], [9.579, 10.212, 22.626], [3.076, 10.207, 24.218], [1.432, 10.269, 19.482], [7.061, 3.299, 14.955], [0.265, 8.424, 20.965], [4.59, 6.792, 20.505], [3.075, 6.707, 24.22], [5.742, 8.461, 23.12], [2.937, 10.273, 20.672], [6.215, 4.354, 16.504], [0.654, 4.956, 20.872], [4.411, 9.903, 17.301], [1.804, 3.053, 18.275], [5.758, 6.751, 12.614], [3.827, 6.016, 16.262], [3.776, 3.375, 16.703], [2.925, 8.451, 16.991], [1.441, 6.007, 12.243], [4.343, 10.006, 19.379], [8.06, 2.424, 16.619], [5.345, 4.569, 11.988], [7.889, 10.2, 13.424], [6.01, 0.868, 12.547], [7.635, 10.33, 16.09], [5.527, 4.374, 14.129], [6.08, 6.578, 15.322], [0.03, 1.981, 17.165], [5.108, 9.088, 11.586], [9.746, 10.164, 17.928], [7.742, 2.735, 12.981], [0.389, 8.01, 16.316]]}, "structure_after_r2SCAN": {"cell_angstrom": [10.5, 10.5, 30.0], "elements": "O Si O O Si Si O O O O O Si O Si O Si O O Si O O O O Si Si O Si O Si O Si O O O Si Si O O Si O O O Si O Si O Si Si Si O O O Si Si O O O Si O O O O O O O Si O O O O O O O O O Hf Hf O O O O O O O O Hf O O O O O O O Hf O O O O O O Hf Hf O O O O Hf O Hf Hf O O O Hf Hf O O O O Hf O O O Hf O Hf O O O Hf Hf Hf O Hf O Hf O Hf Hf Hf Hf O O Hf O O O Ac O Pb O O Pb O Ac Ac O Ac Ac O O O Ac", "tags": "1000001100100110001011011011110010101011100100010011000011100010000010102122111222221221122212122111122111111221111212211121222222222211112211111111111111111111111", "positions_angstrom": [[8.584, 9.41, 9.795], [5.124, 1.172, 6.377], [5.323, 3.706, 8.715], [8.865, 1.651, 6.08], [7.66, 2.62, 6.599], [10.136, 1.412, 7.05], [9.138, 2.63, 10.621], [2.726, 7.444, 11.465], [8.237, 4.099, 6.347], [4.528, 6.225, 8.721], [9.88, 9.203, 12.094], [8.641, 9.618, 8.207], [7.549, 8.554, 5.356], [2.633, 6.54, 16.94], [3.091, 1.991, 10.376], [0.167, 6.698, 8.741], [8.772, 8.165, 7.505], [3.753, 8.69, 9.182], [2.239, 0.708, 9.804], [9.89, 0.076, 7.929], [-0.28, 6.023, 14.493], [1.296, 6.05, 17.721], [0.75, 8.021, 7.945], [9.145, 8.375, 10.914], [9.111, 10.235, 13.149], [2.434, 0.303, 8.241], [6.224, 7.756, 11.446], [7.842, 7.76, 11.662], [2.475, 3.426, 10.924], [3.419, 4.517, 10.188], [5.025, 7.752, 8.766], [9.002, 6.321, 5.537], [6.114, 1.939, 10.44], [10.246, 2.674, 8.079], [9.034, 2.601, 12.263], [6.013, 2.256, 8.912], [9.706, 1.239, 12.835], [3.163, 4.462, 7.318], [10.468, 2.521, 9.71], [2.417, 3.673, 12.484], [2.693, 10.103, 10.915], [3.552, 1.296, 5.997], [1.809, 5.321, 7.016], [9.496, 9.866, 14.687], [9.44, 5.14, 6.565], [1.423, 5.681, 8.569], [2.34, 0.419, 6.631], [9.565, 4.529, 14.447], [8.935, 7.883, 5.897], [7.305, 10.165, 7.483], [3.949, 6.516, 17.906], [9.699, 3.972, 12.848], [4.047, 4.688, 8.71], [1.264, 8.144, 6.396], [5.156, 1.198, 8.015], [0.493, 4.634, 6.295], [6.235, 7.676, 9.818], [3.446, 8.663, 10.819], [0.682, 1.084, 10.015], [9.471, 5.82, 8.043], [0.996, 1.225, 6.225], [10.416, 8.448, 5.492], [-0.078, 3.465, 15.295], [2.024, 6.709, 6.149], [6.22, 2.295, 5.887], [6.49, 9.203, 6.434], [7.465, 2.416, 8.203], [5.609, 8.139, 7.29], [10.12, 7.238, 10.198], [2.268, 9.375, 6.109], [1.003, 3.629, 10.248], [5.518, 10.246, 5.7], [3.518, 4.446, 24.039], [4.382, 2.703, 17.919], [6.002, 9.695, 22.272], [7.477, 2.695, 23.659], [9.12, 9.609, 19.557], [7.428, 0.341, 19.83], [7.412, 7.482, 16.2], [0.752, 2.692, 22.273], [3.52, 7.944, 24.036], [5.999, 2.696, 22.276], [8.724, 2.704, 22.071], [3.52, 0.945, 24.036], [6.633, 5.189, 18.084], [4.887, 4.446, 22.566], [3.477, 9.697, 22.079], [7.962, 4.56, 14.741], [5.41, 1.343, 14.496], [0.752, 6.192, 22.275], [1.078, 0.94, 24.086], [8.772, 0.947, 24.025], [5.539, 10.141, 17.608], [-0.362, 4.442, 22.558], [7.271, 8.396, 19.348], [6.332, 7.946, 24.087], [1.077, 4.44, 24.088], [-0.602, 1.14, 20.351], [9.397, 6.7, 18.186], [4.834, 0.829, 20.484], [0.966, 2.801, 19.736], [-0.358, 7.941, 22.556], [3.473, 6.197, 22.081], [4.779, 4.593, 20.497], [2.038, 7.36, 20.056], [2.452, 4.128, 19.726], [6.44, 3.285, 17.66], [2.682, 0.629, 16.079], [7.486, 6.908, 18.064], [-0.358, 0.941, 22.555], [6.332, 0.944, 24.086], [4.856, 7.879, 20.412], [4.822, 8.72, 15.351], [5.625, 9.703, 19.55], [4.112, 2.718, 19.902], [1.078, 7.943, 24.087], [8.516, 2.809, 18.398], [6.001, 6.195, 22.277], [0.754, 9.693, 22.27], [0.354, 6.309, 19.599], [6.22, 2.796, 19.598], [2.286, 1.314, 20.089], [8.77, 4.448, 24.032], [8.003, 2.186, 20.156], [8.772, 7.944, 24.027], [7.478, 6.193, 23.66], [3.472, 2.7, 22.081], [8.725, 6.196, 22.071], [6.33, 4.445, 24.089], [2.223, 2.691, 23.665], [7.478, 9.694, 23.657], [4.889, 0.944, 22.565], [8.728, 9.696, 22.071], [2.224, 9.691, 23.662], [0.617, 9.709, 18.953], [6.51, 3.032, 14.556], [-0.558, 7.912, 20.451], [3.756, 6.257, 19.937], [2.224, 6.191, 23.665], [4.89, 7.946, 22.564], [2.144, 9.754, 20.111], [5.427, 3.99, 15.942], [-0.199, 4.468, 20.352], [3.641, 9.61, 16.727], [1.063, 2.627, 17.821], [5.73, 6.616, 12.434], [2.981, 5.682, 15.591], [2.89, 3.031, 16.07], [2.252, 8.087, 16.486], [1.567, 5.787, 12.772], [3.52, 9.488, 18.8], [7.388, 2.059, 16.177], [6.354, 4.498, 11.475], [7.488, 10.202, 13.028], [5.302, 0.801, 12.285], [6.921, 9.982, 15.674], [5.288, 4.062, 13.296], [5.42, 6.289, 14.93], [-0.672, 1.551, 16.648], [4.99, 8.921, 11.558], [8.908, 9.742, 17.526], [7.475, 2.589, 12.7], [-0.26, 7.896, 16.151]]}, "run_times": ["melt and quench of 2 cells with the learned potential PET-MAD, 64 runs (163 atoms): 2,033 to 6,212 s each on 4 vCPUs (AMD EPYC, Intel Xeon).", "r²SCAN relaxation, 128 runs (163 atoms): 341 to 1,994 s each on 16 vCPUs (AMD EPYC, Intel Xeon).", "HSE06 single point, 4 runs (163 atoms): 802 to 1,280 s each on 16 vCPUs (AMD EPYC, Intel Xeon)."]}